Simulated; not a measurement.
{"formula": "BiFeTaO6", "space_group": "P4_2nm", "property": "altermagnetism and spin splitting", "method": {"name": "r²SCAN+U (U = 2.5 eV on Fe)", "program": "dft", "known_error": "Its classing of a given order agreed with a second analysis for all 137 antiferromagnets in our tests, so it is as sure as the calculated order and structure."}, "notes": ["In the calculated order, spins are opposed in half of the Fe–Fe pairs at 4.80 Å and in half at 5.91 Å. The real crystal's pattern can be another.", "The values leave out spin–orbit coupling.", "The remaining notes are on the crystal's structure and ground state.", "r²SCAN+U can choose the wrong magnetic order, or give one to a crystal that really has none."], "caution": "The crystal's structure or ground state is in some doubt; see the notes after the results.", "values": {"is_altermagnet": false, "largest_spin_moment_within_a_sphere_μB": 4.02, "best_other_order_less_best_altermagnet_meV_per_magnetic_atom": -8.1}, "structure": {"cell": {"a": 4.801, "c": 9.684}, "sites": [["Bi", "2a", 0, 0, 0], ["Fe", "2a", 0, 0, 0.3277], ["Ta", "2a", 0, 0, 0.6677], ["O", "4c", 0.1769, 0.1769, 0.4976], ["O", "4c", 0.203, 0.203, 0.8097], ["O", "4c", 0.2055, 0.2055, 0.1755]], "relaxed_in": "r²SCAN+U (U = 2.5 eV on Fe)", "starting_structure": "a calculated one from the Alexandria database"}, "ground_state": {"method": "r²SCAN+U", "program": "dft", "energy_above_hull_meV_per_atom": 107, "magnetic_order": "antiferromagnetic"}, "notes_on_the_results": {"notes": ["It isn't an altermagnet, since a translation takes one spin's atoms to the other's, which makes the two spins' bands the same at every k-point. Of the orders that were searched, the best altermagnet lies 8.1 meV per Fe higher.", "The remaining notes are on the crystal's structure and ground state.", "The crystal comes out as a metal with its U, which suits insulators: a U favours moments, and an order of charges or orbitals that would open a gap can be missed."]}}